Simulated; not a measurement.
{"formula": "Ca2Ni3AlGe4", "space_group": "P-4m2", "property": "plasma frequency and Fermi velocity", "method": {"name": "r²SCAN", "program": "The DFT code and BoltzTraP2 26.3.1", "known_error": "In our tests on 28 metals, its plasma frequencies missed the measured ones by 13% in the median and were mostly too high, most of all in the magnets Fe and FeSn, at 1.7 and 2.6 times the measured."}, "notes": ["BoltzTraP2 interpolated the bands from 315 irreducible k-points. The sums over the Fermi surface are at 300 K, without spin–orbit coupling. The plasma frequency is Drude's, unscreened. All electrons are taken to have one mean free path λ, which isn't calculated. Correlations that make electrons heavier are left out."], "values": {"plasma_frequency_eV": 4.84, "rms_fermi_velocity_1e5_m_per_s": 6.12, "resistivity_times_mean_free_path_1e-16_ohm_m2": 13.1, "lowest_plasma_frequency_eV": 3.8, "highest_plasma_frequency_eV": 5.29, "resistivity_times_mean_free_path_along_best_axis_1e-16_ohm_m2": 11.2, "resistivity_times_mean_free_path_along_worst_axis_1e-16_ohm_m2": 19.9}, "structure": {"cell": {"a": 4.051, "c": 10.197}, "sites": [["Ca", "2g", 0, 0.5, 0.2586], ["Ni", "1a", 0, 0, 0], ["Ni", "2g", 0, 0.5, 0.6214], ["Al", "1b", 0.5, 0.5, 0], ["Ge", "1c", 0.5, 0.5, 0.5], ["Ge", "1d", 0, 0, 0.5], ["Ge", "2g", 0, 0.5, 0.8528]], "relaxed_in": "r²SCAN", "starting_structure": "a calculated one from the Alexandria database"}, "ground_state": {"method": "r²SCAN", "program": "dft", "energy_above_hull_meV_per_atom": 59, "magnetic_order": "none"}, "notes_on_the_results": {"notes": ["The plasma frequency is 5.29 eV in the ab plane and 3.80 along c, with a root mean square of 4.84. On their own k-mesh, these sums have 0.40 states per eV and atom at the Fermi level.", "The resistivity times λ is 11.2 × 10⁻¹⁶ Ω m² in the ab plane and 19.9 along c, with a harmonic mean of 13.1."]}, "run_times": {"this_property": ["r²SCAN single point with band energies (10 atoms, 256 k-points, bands at 56 k-points): 32 s on 4 vCPUs (AMD EPYC).", "r²SCAN single point with band energies, 4 runs (10 atoms, 256 k-points): from 14 s (bands at 135 k-points) to 27 s (bands at 320 k-points) on 16 vCPUs (AMD EPYC), summing to 82 s.", "BoltzTraP2, band interpolation and Boltzmann transport, 3 runs (10 atoms, 6 bands): from 5 s (56 irreducible k-points) to 6 s (315 irreducible k-points) on 4 vCPUs (AMD EPYC), summing to 17 s.", "Together these used 25 vCPU-minutes."]}}